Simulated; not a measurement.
{"formula": "Mg5CuZn", "space_group": "P4/mmm", "property": "electric field gradients and quadrupole couplings", "method": {"name": "r²SCAN", "program": "dft", "known_error": "In our tests on 74 crystals, 83 quadrupole couplings of various elements lay typically 10% from the measured ones, and within 25% four times in five, though small ones can be far off."}, "notes": ["The gradients are for atoms at rest. Vzz is the tensor's principal value of largest size. A coupling is the size of eQVzz/h, for the isotope's tabulated quadrupole moment Q (Stone, IAEA, INDC(NDS)-0833, 2021). A site's number counts its element's sites in the structure's order."], "caution": "Some of these results are doubtful; see the notes after them.", "structure": {"cell": {"a": 4.494, "c": 6.821}, "sites": [["Mg", "1a", 0, 0, 0], ["Mg", "4i", 0, 0.5, 0.2844], ["Cu", "1b", 0, 0, 0.5], ["Zn", "1c", 0.5, 0.5, 0]], "relaxed_in": "r²SCAN", "starting_structure": "a calculated one from the Alexandria database"}, "values": {"sites": {"Mg1": {"Vzz_1e21_V_per_m2": -0.08, "asymmetry": 0.0, "isotope": "25Mg", "quadrupole_coupling_size_MHz": 0.393, "highest_NQR_line_MHz": 0.118}, "Mg2": {"Vzz_1e21_V_per_m2": 0.94, "asymmetry": 0.93, "isotope": "25Mg", "quadrupole_coupling_size_MHz": 4.53, "highest_NQR_line_MHz": 1.21}, "Cu": {"Vzz_1e21_V_per_m2": 0.85, "asymmetry": 0.0, "Vzz_axis": "along c", "isotope": "63Cu", "quadrupole_coupling_size_MHz": 4.53, "highest_NQR_line_MHz": 2.26}, "Zn": {"Vzz_1e21_V_per_m2": -0.79, "asymmetry": 0.0, "isotope": "67Zn", "quadrupole_coupling_size_MHz": 2.33, "highest_NQR_line_MHz": 0.7}}}, "ground_state": {"method": "r²SCAN", "program": "dft", "energy_above_hull_meV_per_atom": 85, "magnetic_order": "none"}, "notes_on_the_results": {"notes": ["At Cu, a coarser mesh of k-points changes the gradient by 10%.", "By Löwdin's projections, Cu's d orbitals hold 9.87 electrons, and dxy + dx²−y² − (dxz + dyz)/2 − dz² is +0.01, with z along the axis of Vzz. These counts move charge from anions to cations, so they compare only between sites with like neighbours, and to about 0.03 electron. A positive imbalance makes Vzz more positive, but uneven p orbitals, which aren't counted, often outweigh it.", "At Mg1, Mg2 and Zn, a coarser mesh of k-points may change the gradient by up to a quarter, or by 0.04 × 10²¹ V/m² where it is small.", "Where the asymmetry is near 1, Vzz's sign and axis say little."]}, "run_times": {"this_property": ["r²SCAN single point with electric field gradients (7 atoms, 2,916 k-points): 12 s on 16 vCPUs (AMD EPYC).", "r²SCAN single point with electric field gradients (7 atoms, 1,372 k-points): 27 s on 4 vCPUs (AMD EPYC).", "r²SCAN single point (7 atoms, 640 k-points): 12 s on 4 vCPUs (AMD EPYC).", "Together these used 5.8 vCPU-minutes."]}}